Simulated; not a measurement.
{"material": "amorphous Nb₂Si₂O₉ on Ge", "family": "amorphous insulators on silicon, germanium and other cubic channels", "design": {"channel": "Ge", "host": "Nb", "guest": "Si", "share": 0.5, "nitrogen": 0}, "what": "one periodic stack of amorphous Nb₂Si₂O₉ and Ge(001), with two interfaces", "formula": "Nb20Ge88O106Si20", "method": "A stack is periodic, with two abrupt interfaces on Ge(001), and has no native oxide, interlayer, hydrogen or fixed charge. The insulator has just enough extra anions to take the electrons of the faces' cut bonds. The insulator was melted and quenched between the faces by the learned potential PET-MAD, with every mass set to 25 u, under restraints that keep the channel whole, its back bonds free of anions, the anions apart and the film unpolarised. Then r²SCAN relaxed it for up to about eight steps at one k-point, with the channel's inner planes held, and lined up the two sides by the potentials at their atoms. The insulator's edges are medians over 6 cells of the glass alone, which PET-MAD quenched and r²SCAN relaxed. They are from PBE0 with 1/ε∞ of exact exchange, in one snapshot of PET-MAD's zero-point and 300 K vibrations. The channel's edges are HSE06's at r²SCAN's lattice, with the valence edge raised as spin–orbit coupling raises r²SCAN's. The code is our DFT code, but for the channel's lattice and spin–orbit shift and the glass's ε∞, which are VASP's.", "check_against_measurements": {"summary": "This method failed its check, against internal photoemission from one group on 12 channels and photoemission from seven groups on silicon. Between channels, a change in the insulator's conduction edge over the channel's valence edge was 0.68 eV off (root mean square), where 0.5 was allowed and predicting no change gives 0.70. A change of insulator was 0.69 eV off for electrons, against 0.64, and 0.87 for holes, against 0.92. Without silica, both were about twice as far off as predicting no change. Against internal photoemission, the conduction edges of insulators other than silica lay 0.5 eV too low on silicon, on average, and 0.5 eV too high on germanium. Barriers for holes were 0.7 eV too high on average, and Al₂O₃'s and HfO₂'s on silicon 0.9 to 2.3 eV too high. Nine of the alloy channels weren't compared, SiGe among them. The channel's gap, which the barrier for electrons subtracts, is unchecked, as are the density, the permittivity and the bonds.", "properties": {}}, "caveats": ["The potential feels no long-range field, and it sets where the ions near the interface end up, and so the interface's dipole. Melting eight pairs again in r²SCAN moved their mean barriers by up to 0.7 eV, and the standard errors leave that out.", "A stack has a gap if r²SCAN gives it over 0.3 eV at its one k-point. The others are averaged in, and the mean is unsound if they are the majority.", "By our own rule, a cell is partly crystallised if its cations' strongest Bragg peak is over half a perfect crystal's. Glassy ones have 0.15 to 0.4 of it, and some lie between.", "The hybrid's gaps of these glasses can miss those of real films by about 2 eV either way. Silica's is 9.9 eV against a measured 8.9 (Afanas'ev and Stesmans, 2000)."], "this_stack": {"electron_barrier_ev": 1.494, "hole_barrier_ev": 4.588, "r2scan_gap_at_one_k_point_ev": 0.744}, "mean_of_all_stacks": {"electron_barrier_ev": 1.44, "hole_barrier_ev": 4.638, "percent_with_a_gap": 80.0}, "partly_crystallised": false, "strongest_bragg_peak_of_the_cations": 0.18, "mean_atom_of_the_channel_faces": {"bonds_to_insulator_anions": 2.062, "bonds_to_insulator_cations": 0.0, "bonds_along_the_face": 0.0, "share_with_under_four_bonds": 0.0}, "largest_force_left_ev_angstrom": 0.154, "quench_ps": 14.1, "structure_from_learned_potential": {"lattice_angstrom": [[11.361, 0.0, 0.0], [0.0, 11.361, 0.0], [0.0, 0.0, 33.529]], "sites_fractional": [["Ge", 0.9966, 0.8971, 0.4505], ["Ge", 0.2584, 0.2853, 0.4294], ["Ge", 0.962, 0.468, 0.4245], ["Ge", 0.2596, 0.7636, 0.42], ["Ge", 0.5663, 0.0617, 0.4273], ["Ge", 0.7734, 0.2559, 0.4117], ["Ge", 0.4824, 0.4746, 0.4231], ["Ge", 0.761, 0.7956, 0.4193], ["Ge", 0.1208, 0.381, 0.3819], ["Ge", 0.3785, 0.1325, 0.391], ["Ge", 0.1113, 0.8804, 0.3853], ["Ge", 0.3856, 0.6305, 0.3817], ["Ge", 0.6271, 0.3766, 0.378], ["Ge", 0.9092, 0.1098, 0.3836], ["Ge", 0.6288, 0.9046, 0.3774], ["Ge", 0.8678, 0.6296, 0.3848], ["Ge", 0.0032, 0.2513, 0.3387], ["Ge", 0.2509, 0.0063, 0.3444], ["Ge", 0.9972, 0.7487, 0.341], ["Ge", 0.2521, 0.5061, 0.3405], ["Ge", 0.4951, 0.2479, 0.3402], ["Ge", 0.7655, 0.0156, 0.3374], ["Ge", 0.5071, 0.759, 0.3397], ["Ge", 0.7498, 0.5076, 0.3388], ["Ge", 0.125, 0.125, 0.2965], ["Ge", 0.375, 0.375, 0.2965], ["Ge", 0.125, 0.625, 0.2965], ["Ge", 0.375, 0.875, 0.2965], ["Ge", 0.625, 0.125, 0.2965], ["Ge", 0.875, 0.375, 0.2965], ["Ge", 0.625, 0.625, 0.2965], ["Ge", 0.875, 0.875, 0.2965], ["Ge", 0.0, 0.0, 0.2541], ["Ge", 0.25, 0.25, 0.2541], ["Ge", 0.0, 0.5, 0.2541], ["Ge", 0.25, 0.75, 0.2541], ["Ge", 0.5, 0.0, 0.2541], ["Ge", 0.75, 0.25, 0.2541], ["Ge", 0.5, 0.5, 0.2541], ["Ge", 0.75, 0.75, 0.2541], ["Ge", 0.125, 0.375, 0.2118], ["Ge", 0.375, 0.125, 0.2118], ["Ge", 0.125, 0.875, 0.2118], ["Ge", 0.375, 0.625, 0.2118], ["Ge", 0.625, 0.375, 0.2118], ["Ge", 0.875, 0.125, 0.2118], ["Ge", 0.625, 0.875, 0.2118], ["Ge", 0.875, 0.625, 0.2118], ["Ge", 0.0, 0.25, 0.1694], ["Ge", 0.25, 0.0, 0.1694], ["Ge", 0.0, 0.75, 0.1694], ["Ge", 0.25, 0.5, 0.1694], ["Ge", 0.5, 0.25, 0.1694], ["Ge", 0.75, 0.0, 0.1694], ["Ge", 0.5, 0.75, 0.1694], ["Ge", 0.75, 0.5, 0.1694], ["Ge", 0.125, 0.125, 0.1271], ["Ge", 0.375, 0.375, 0.1271], ["Ge", 0.125, 0.625, 0.1271], ["Ge", 0.375, 0.875, 0.1271], ["Ge", 0.625, 0.125, 0.1271], ["Ge", 0.875, 0.375, 0.1271], ["Ge", 0.625, 0.625, 0.1271], ["Ge", 0.875, 0.875, 0.1271], ["Ge", 0.9974, 0.0001, 0.0831], ["Ge", 0.2495, 0.249, 0.0892], ["Ge", 0.9998, 0.5032, 0.086], ["Ge", 0.2462, 0.7555, 0.0817], ["Ge", 0.4974, 0.9995, 0.0832], ["Ge", 0.7457, 0.2507, 0.0849], ["Ge", 0.4986, 0.5035, 0.0845], ["Ge", 0.7441, 0.7543, 0.0841], ["Ge", 0.1214, 0.3665, 0.0499], ["Ge", 0.3703, 0.1336, 0.0458], ["Ge", 0.1259, 0.8851, 0.0366], ["Ge", 0.3697, 0.6238, 0.0414], ["Ge", 0.6255, 0.3777, 0.0433], ["Ge", 0.8552, 0.1165, 0.043], ["Ge", 0.6071, 0.8658, 0.0388], ["Ge", 0.8804, 0.6333, 0.045], ["Ge", 0.9995, 0.2361, 0.0101], ["Ge", 0.2246, 0.0537, 0.9991], ["Ge", 0.9633, 0.7858, 0.9998], ["Ge", 0.2552, 0.4733, 0.0085], ["Ge", 0.4753, 0.2762, 0.0045], ["Ge", 0.739, 0.9815, 0.997], ["Ge", 0.5127, 0.7084, 0.9933], ["Ge", 0.7468, 0.5175, 0.0052], ["O", 0.7249, 0.6019, 0.5227], ["Si", 0.1561, 0.233, 0.521], ["Nb", 0.9923, 0.4239, 0.7899], ["O", 0.9778, 0.2868, 0.817], ["Nb", 0.5777, 0.6691, 0.496], ["O", 0.4364, 0.7879, 0.7327], ["O", 0.2728, 0.0318, 0.6566], ["O", 0.2873, 0.9205, 0.769], ["O", 0.3904, 0.5777, 0.7102], ["O", 0.5146, 0.6642, 0.5525], ["O", 0.4877, 0.8909, 0.8416], ["O", 0.6868, 0.7253, 0.6011], ["O", 0.0452, 0.8738, 0.8773], ["O", 0.9528, 0.0814, 0.8514], ["Si", 0.2536, 0.1951, 0.9195], ["O", 0.356, 0.7484, 0.8841], ["O", 0.2638, 0.9475, 0.8595], ["O", 0.017, 0.2338, 0.533], ["Si", 0.0065, 0.4752, 0.6987], ["O", 0.856, 0.3625, 0.441], ["O", 0.8442, 0.9116, 0.4417], ["O", 0.9246, 0.3067, 0.9717], ["Si", 0.3471, 0.861, 0.4946], ["O", 0.193, 0.3117, 0.9375], ["O", 0.3224, 0.8884, 0.4474], ["O", 0.2297, 0.3289, 0.5479], ["O", 0.8562, 0.689, 0.8768], ["O", 0.8215, 0.1765, 0.7636], ["Nb", 0.1683, 0.4737, 0.918], ["O", 0.4386, 0.1839, 0.6193], ["Nb", 0.7318, 0.1706, 0.7097], ["O", 0.6239, 0.9048, 0.768], ["O", 0.7679, 0.665, 0.8029], ["O", 0.461, 0.5406, 0.8764], ["O", 0.07, 0.9189, 0.6502], ["O", 0.6403, 0.1671, 0.6643], ["O", 0.0887, 0.1244, 0.9891], ["Si", 0.1763, 0.9525, 0.6802], ["Si", 0.7112, 0.3652, 0.8732], ["Si", 0.2978, 0.8069, 0.7405], ["O", 0.2486, 0.6879, 0.7615], ["Nb", 0.2959, 0.2005, 0.6546], ["O", 0.3548, 0.3972, 0.7528], ["Si", 0.0328, 0.8667, 0.6068], ["O", 0.1386, 0.0245, 0.7208], ["O", 0.4292, 0.7437, 0.4901], ["Si", 0.558, 0.9848, 0.521], ["O", 0.4475, 0.3276, 0.8155], ["O", 0.6439, 0.8754, 0.5365], ["O", 0.9559, 0.2129, 0.6133], ["O", 0.6617, 0.1815, 0.4402], ["O", 0.297, 0.1541, 0.7647], ["Nb", 0.789, 0.6155, 0.747], ["Si", 0.2595, 0.4147, 0.5852], ["Si", 0.0803, 0.6466, 0.4811], ["O", 0.373, 0.3851, 0.9888], ["O", 0.6462, 0.9765, 0.6175], ["O", 0.0204, 0.5204, 0.4703], ["O", 0.9146, 0.5819, 0.7082], ["O", 0.5416, 0.5329, 0.4693], ["O", 0.6585, 0.0141, 0.9526], ["Si", 0.9896, 0.2584, 0.6579], ["Si", 0.8225, 0.5962, 0.8408], ["O", 0.8544, 0.8852, 0.9817], ["O", 0.6388, 0.5927, 0.7239], ["O", 0.7151, 0.2397, 0.5935], ["Si", 0.2118, 0.0408, 0.7623], ["Nb", 0.0066, 0.7262, 0.8969], ["O", 0.8307, 0.4713, 0.7703], ["O", 0.1234, 0.6249, 0.8861], ["O", 0.4336, 0.9499, 0.9147], ["O", 0.9971, 0.4552, 0.914], ["Si", 0.8875, 0.3973, 0.9372], ["O", 0.2342, 0.8312, 0.6977], ["O", 0.7459, 0.0073, 0.7132], ["O", 0.1636, 0.5191, 0.5894], ["O", 0.0341, 0.9832, 0.4922], ["O", 0.1564, 0.137, 0.8899], ["O", 0.8055, 0.3248, 0.9065], ["O", 0.6238, 0.8157, 0.6932], ["O", 0.2043, 0.6661, 0.458], ["Si", 0.4086, 0.6365, 0.9079], ["Si", 0.1335, 0.9736, 0.5273], ["O", 0.5936, 0.2491, 0.7373], ["O", 0.735, 0.2772, 0.8358], ["O", 0.6587, 0.4851, 0.5971], ["O", 0.5057, 0.1164, 0.7925], ["Nb", 0.4254, 0.3745, 0.8664], ["O", 0.2022, 0.099, 0.5301], ["O", 0.121, 0.2131, 0.6684], ["O", 0.0077, 0.7336, 0.9523], ["O", 0.7336, 0.4996, 0.8593], ["O", 0.5821, 0.9956, 0.4742], ["O", 0.6468, 0.6353, 0.0017], ["O", 0.2197, 0.8627, 0.5167], ["O", 0.8906, 0.862, 0.6039], ["O", 0.1505, 0.4799, 0.785], ["Nb", 0.7895, 0.5108, 0.5615], ["O", 0.9506, 0.5414, 0.8294], ["O", 0.3781, 0.2339, 0.6989], ["O", 0.7464, 0.0284, 0.8236], ["O", 0.8294, 0.0607, 0.5562], ["O", 0.0844, 0.7338, 0.6021], ["Si", 0.7014, 0.8784, 0.7278], ["O", 0.8056, 0.7853, 0.7372], ["Nb", 0.8428, 0.1663, 0.8171], ["O", 0.8202, 0.3679, 0.5413], ["O", 0.0025, 0.3791, 0.7345], ["O", 0.3803, 0.2201, 0.8973], ["Nb", 0.5948, 0.1397, 0.6071], ["O", 0.5313, 0.2114, 0.9615], ["O", 0.5799, 0.3461, 0.8893], ["O", 0.42, 0.9491, 0.523], ["Nb", 0.4353, 0.2512, 0.7581], ["O", 0.0791, 0.9491, 0.571], ["Nb", 0.5309, 0.0838, 0.9227], ["O", 0.935, 0.5712, 0.5791], ["O", 0.2939, 0.097, 0.9534], ["Si", 0.0718, 0.6176, 0.5746], ["O", 0.1422, 0.5089, 0.9747], ["O", 0.392, 0.4765, 0.5843], ["Nb", 0.1063, 0.0195, 0.8548], ["Nb", 0.5165, 0.6829, 0.6986], ["O", 0.1216, 0.0485, 0.7996], ["O", 0.3724, 0.3843, 0.445], ["Si", 0.3821, 0.8841, 0.8743], ["O", 0.5861, 0.0925, 0.8735], ["O", 0.1434, 0.5235, 0.7006], ["Nb", 0.5198, 0.5764, 0.5963], ["O", 0.6707, 0.7445, 0.4596], ["O", 0.9837, 0.4037, 0.6578], ["O", 0.8753, 0.2185, 0.6855], ["O", 0.0989, 0.6458, 0.5287], ["Nb", 0.7306, 0.8688, 0.5871], ["O", 0.2621, 0.414, 0.8737], ["O", 0.2625, 0.3425, 0.6262], ["Nb", 0.5868, 0.9964, 0.8137], ["O", 0.5716, 0.0935, 0.5514], ["O", 0.4856, 0.6585, 0.6431], ["O", 0.18, 0.26, 0.4742], ["O", 0.5, 0.6909, 0.9412], ["O", 0.8054, 0.4996, 0.9571], ["Nb", 0.2549, 0.5287, 0.7419], ["O", 0.9894, 0.7501, 0.4691], ["O", 0.306, 0.5701, 0.9323], ["Nb", 0.8748, 0.2063, 0.5646]]}, "structure_after_r2scan": {"lattice_angstrom": [[11.361, 0.0, 0.0], [0.0, 11.361, 0.0], [0.0, 0.0, 33.529]], "sites_fractional": [["Ge", 0.0011, 0.874, 0.4505], ["Ge", 0.2565, 0.2745, 0.4245], ["Ge", 0.9626, 0.4559, 0.4227], ["Ge", 0.2641, 0.7463, 0.4168], ["Ge", 0.5655, 0.0506, 0.424], ["Ge", 0.7726, 0.2454, 0.4088], ["Ge", 0.4827, 0.4604, 0.4189], ["Ge", 0.7627, 0.7825, 0.4165], ["Ge", 0.1188, 0.3729, 0.3795], ["Ge", 0.3787, 0.1241, 0.3897], ["Ge", 0.1158, 0.8675, 0.3854], ["Ge", 0.3911, 0.6205, 0.3792], ["Ge", 0.629, 0.3675, 0.3753], ["Ge", 0.9126, 0.1009, 0.3838], ["Ge", 0.6337, 0.898, 0.3759], ["Ge", 0.8708, 0.6198, 0.3841], ["Ge", 0.9976, 0.2455, 0.3374], ["Ge", 0.2492, 0.0009, 0.3436], ["Ge", 0.9959, 0.7449, 0.3401], ["Ge", 0.2498, 0.502, 0.3391], ["Ge", 0.4924, 0.2431, 0.3387], ["Ge", 0.7669, 0.0151, 0.3364], ["Ge", 0.5073, 0.7569, 0.3383], ["Ge", 0.7484, 0.5046, 0.3376], ["Ge", 0.125, 0.125, 0.2965], ["Ge", 0.375, 0.375, 0.2965], ["Ge", 0.125, 0.625, 0.2965], ["Ge", 0.375, 0.875, 0.2965], ["Ge", 0.625, 0.125, 0.2965], ["Ge", 0.875, 0.375, 0.2965], ["Ge", 0.625, 0.625, 0.2965], ["Ge", 0.875, 0.875, 0.2965], ["Ge", 0.0, 0.0, 0.2541], ["Ge", 0.25, 0.25, 0.2541], ["Ge", 0.0, 0.5, 0.2541], ["Ge", 0.25, 0.75, 0.2541], ["Ge", 0.5, 0.0, 0.2541], ["Ge", 0.75, 0.25, 0.2541], ["Ge", 0.5, 0.5, 0.2541], ["Ge", 0.75, 0.75, 0.2541], ["Ge", 0.125, 0.375, 0.2118], ["Ge", 0.375, 0.125, 0.2118], ["Ge", 0.125, 0.875, 0.2118], ["Ge", 0.375, 0.625, 0.2118], ["Ge", 0.625, 0.375, 0.2118], ["Ge", 0.875, 0.125, 0.2118], ["Ge", 0.625, 0.875, 0.2118], ["Ge", 0.875, 0.625, 0.2118], ["Ge", 0.0, 0.25, 0.1694], ["Ge", 0.25, 0.0, 0.1694], ["Ge", 0.0, 0.75, 0.1694], ["Ge", 0.25, 0.5, 0.1694], ["Ge", 0.5, 0.25, 0.1694], ["Ge", 0.75, 0.0, 0.1694], ["Ge", 0.5, 0.75, 0.1694], ["Ge", 0.75, 0.5, 0.1694], ["Ge", 0.125, 0.125, 0.1271], ["Ge", 0.375, 0.375, 0.1271], ["Ge", 0.125, 0.625, 0.1271], ["Ge", 0.375, 0.875, 0.1271], ["Ge", 0.625, 0.125, 0.1271], ["Ge", 0.875, 0.375, 0.1271], ["Ge", 0.625, 0.625, 0.1271], ["Ge", 0.875, 0.875, 0.1271], ["Ge", 0.0009, 0.9955, 0.0833], ["Ge", 0.2539, 0.2448, 0.0892], ["Ge", 0.0047, 0.4993, 0.0864], ["Ge", 0.2513, 0.7503, 0.0816], ["Ge", 0.5014, 0.9947, 0.0831], ["Ge", 0.7493, 0.2467, 0.0847], ["Ge", 0.5035, 0.4984, 0.0836], ["Ge", 0.7472, 0.7501, 0.0835], ["Ge", 0.1269, 0.3629, 0.0496], ["Ge", 0.3746, 0.1277, 0.0452], ["Ge", 0.1295, 0.8779, 0.0365], ["Ge", 0.3739, 0.6172, 0.0395], ["Ge", 0.6309, 0.3714, 0.0411], ["Ge", 0.8605, 0.1113, 0.0427], ["Ge", 0.6121, 0.8618, 0.0371], ["Ge", 0.8843, 0.6261, 0.0447], ["Ge", 0.0076, 0.2286, 0.0112], ["Ge", 0.2272, 0.046, 0.9998], ["Ge", 0.9708, 0.7751, 0.9999], ["Ge", 0.265, 0.4609, 0.0073], ["Ge", 0.4821, 0.2645, 0.0031], ["Ge", 0.7516, 0.9715, 0.9963], ["Ge", 0.5211, 0.6974, 0.9915], ["Ge", 0.7535, 0.5125, 0.0035], ["O", 0.7346, 0.5743, 0.5154], ["Si", 0.1561, 0.2152, 0.5153], ["Nb", 0.0128, 0.3888, 0.7859], ["O", 0.002, 0.2484, 0.811], ["Nb", 0.584, 0.6433, 0.4922], ["O", 0.4574, 0.7642, 0.7266], ["O", 0.2916, 0.9995, 0.6545], ["O", 0.3088, 0.8902, 0.7658], ["O", 0.417, 0.55, 0.707], ["O", 0.5309, 0.64, 0.5509], ["O", 0.506, 0.8631, 0.8405], ["O", 0.7406, 0.6946, 0.5874], ["O", 0.064, 0.8495, 0.8777], ["O", 0.9703, 0.052, 0.8491], ["Si", 0.2652, 0.1703, 0.9181], ["O", 0.372, 0.7242, 0.8821], ["O", 0.2842, 0.925, 0.858], ["O", 0.0175, 0.2108, 0.5284], ["Si", 0.0326, 0.4427, 0.6953], ["O", 0.8529, 0.3538, 0.4383], ["O", 0.8482, 0.8904, 0.442], ["O", 0.9329, 0.3018, 0.9733], ["Si", 0.3571, 0.8352, 0.4917], ["O", 0.205, 0.2887, 0.9349], ["O", 0.3371, 0.8644, 0.4445], ["O", 0.2263, 0.3109, 0.543], ["O", 0.8777, 0.6619, 0.8722], ["O", 0.8322, 0.1477, 0.762], ["Nb", 0.1785, 0.4494, 0.9164], ["O", 0.4543, 0.1489, 0.6181], ["Nb", 0.7504, 0.1365, 0.7078], ["O", 0.6478, 0.871, 0.7674], ["O", 0.7921, 0.6282, 0.7988], ["O", 0.4755, 0.5133, 0.8744], ["O", 0.0865, 0.8939, 0.6485], ["O", 0.6607, 0.1201, 0.6622], ["O", 0.096, 0.1209, 0.9876], ["Si", 0.1933, 0.9239, 0.6787], ["Si", 0.7265, 0.34, 0.8724], ["Si", 0.3194, 0.7777, 0.7368], ["O", 0.2735, 0.6581, 0.7579], ["Nb", 0.3105, 0.168, 0.6517], ["O", 0.3795, 0.37, 0.7493], ["Si", 0.0562, 0.8493, 0.6037], ["O", 0.1578, 0.9959, 0.7193], ["O", 0.4307, 0.7121, 0.4893], ["Si", 0.5693, 0.9609, 0.5171], ["O", 0.4591, 0.2962, 0.8132], ["O", 0.6606, 0.8533, 0.5298], ["O", 0.9655, 0.1848, 0.6099], ["O", 0.6556, 0.1738, 0.4362], ["O", 0.3144, 0.1243, 0.7633], ["Nb", 0.8143, 0.5829, 0.7431], ["Si", 0.2601, 0.3869, 0.582], ["Si", 0.0897, 0.6243, 0.4793], ["O", 0.3803, 0.3728, 0.9862], ["O", 0.6632, 0.9362, 0.6114], ["O", 0.0248, 0.5009, 0.4688], ["O", 0.9427, 0.551, 0.7048], ["O", 0.5455, 0.5078, 0.4663], ["O", 0.6764, 0.0029, 0.95], ["Si", 0.0043, 0.2268, 0.6547], ["Si", 0.844, 0.5637, 0.8382], ["O", 0.8657, 0.8753, 0.9801], ["O", 0.6657, 0.5631, 0.7191], ["O", 0.7196, 0.2137, 0.5919], ["Si", 0.2307, 0.0093, 0.7609], ["Nb", 0.0198, 0.7032, 0.8978], ["O", 0.8549, 0.4351, 0.7649], ["O", 0.1353, 0.6039, 0.8849], ["O", 0.4516, 0.929, 0.9136], ["O", 0.0055, 0.4386, 0.9126], ["Si", 0.8955, 0.3859, 0.9375], ["O", 0.2491, 0.8008, 0.6952], ["O", 0.7726, 0.9746, 0.7129], ["O", 0.1671, 0.4924, 0.5898], ["O", 0.0359, 0.9598, 0.4931], ["O", 0.1709, 0.1154, 0.8865], ["O", 0.8157, 0.3064, 0.9079], ["O", 0.6498, 0.7863, 0.6917], ["O", 0.2073, 0.6449, 0.453], ["Si", 0.4223, 0.6102, 0.9057], ["Si", 0.1456, 0.9563, 0.5244], ["O", 0.6067, 0.2173, 0.733], ["O", 0.7596, 0.25, 0.8361], ["O", 0.66, 0.4662, 0.5943], ["O", 0.5267, 0.0839, 0.7888], ["Nb", 0.4359, 0.3471, 0.8642], ["O", 0.2107, 0.0836, 0.5227], ["O", 0.1339, 0.1762, 0.6643], ["O", 0.0161, 0.7141, 0.953], ["O", 0.7495, 0.4729, 0.8569], ["O", 0.5875, 0.9826, 0.4705], ["O", 0.6609, 0.6355, 0.9978], ["O", 0.228, 0.8444, 0.5122], ["O", 0.9155, 0.8522, 0.5978], ["O", 0.1699, 0.4517, 0.7799], ["Nb", 0.7962, 0.5107, 0.5607], ["O", 0.9679, 0.5001, 0.8266], ["O", 0.3878, 0.2044, 0.6966], ["O", 0.7648, 0.9992, 0.8228], ["O", 0.8347, 0.041, 0.5531], ["O", 0.1077, 0.7169, 0.5973], ["Si", 0.7263, 0.8458, 0.7273], ["O", 0.8318, 0.7528, 0.7351], ["Nb", 0.8608, 0.1365, 0.8158], ["O", 0.8318, 0.3601, 0.5473], ["O", 0.0284, 0.3449, 0.7303], ["O", 0.3922, 0.1948, 0.8956], ["Nb", 0.6095, 0.1039, 0.6051], ["O", 0.5334, 0.1915, 0.9603], ["O", 0.5933, 0.3175, 0.886], ["O", 0.4334, 0.9192, 0.5204], ["Nb", 0.4527, 0.2208, 0.7562], ["O", 0.1094, 0.9372, 0.5706], ["Nb", 0.5467, 0.0657, 0.9207], ["O", 0.9484, 0.5642, 0.5745], ["O", 0.296, 0.0713, 0.9521], ["Si", 0.0877, 0.5976, 0.5718], ["O", 0.1538, 0.4897, 0.9713], ["O", 0.3913, 0.4493, 0.5785], ["Nb", 0.1254, 0.9915, 0.8537], ["Nb", 0.5402, 0.655, 0.6948], ["O", 0.1396, 0.0127, 0.7978], ["O", 0.3675, 0.3763, 0.4398], ["Si", 0.4012, 0.8601, 0.8738], ["O", 0.5985, 0.0674, 0.8705], ["O", 0.1705, 0.4894, 0.6962], ["Nb", 0.518, 0.5463, 0.5928], ["O", 0.6643, 0.7242, 0.454], ["O", 0.0039, 0.372, 0.6545], ["O", 0.8912, 0.1876, 0.6828], ["O", 0.1246, 0.6162, 0.526], ["Nb", 0.7585, 0.849, 0.5782], ["O", 0.2751, 0.3888, 0.8707], ["O", 0.2726, 0.3056, 0.6207], ["Nb", 0.6058, 0.9664, 0.8124], ["O", 0.5822, 0.0652, 0.5493], ["O", 0.5078, 0.6393, 0.6389], ["O", 0.175, 0.2475, 0.4688], ["O", 0.51, 0.6647, 0.9397], ["O", 0.8128, 0.491, 0.9552], ["Nb", 0.2777, 0.4994, 0.7389], ["O", 0.9964, 0.729, 0.4709], ["O", 0.3176, 0.5435, 0.9286], ["Nb", 0.8809, 0.188, 0.5623]]}, "definitions": "The barrier for holes is the channel's valence edge less the insulator's, and that for electrons is the insulator's conduction edge less the channel's. By our own rule, the glass's valence edge passes over one filled level for every 20 anions, which in oxides usually puts it 0.2 to 0.7 eV under the highest, and with nitrogen can put it further. Its conduction edge passes over up to as many empty levels that are spread over fewer than ten atoms.", "run_times": ["r²SCAN and HSE06 on the channel's crystal in our DFT code (8 atoms): 44 s on 16 vCPUs (Intel Xeon).", "melt, quench and vibrations of the glass with PET-MAD, 6 runs (104 atoms): 958 to 1,610 s each on 4 vCPUs (AMD EPYC, Intel Xeon).", "r²SCAN relaxation of the glass in our DFT code, 6 runs (104 atoms): 196 to 941 s each on 16 vCPUs (AMD EPYC, Intel Xeon).", "levels of the glass in our DFT code, once with HSE06 and twice with dielectric-dependent PBE0, 6 runs (104 atoms): 243 to 630 s each on 16 vCPUs (AMD EPYC, Intel Xeon).", "melt and quench of the insulator on the channel with PET-MAD, 10 runs (234 atoms): 510 to 1,268 s each on 16 vCPUs (AMD EPYC, Intel Xeon).", "r²SCAN relaxation of the stack in our DFT code, 10 runs (234 atoms): 346 to 1,072 s each on 16 vCPUs (AMD EPYC, Intel Xeon)."]}